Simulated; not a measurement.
{"formula": "ZnAl4As4Se", "space_group": "R3m", "property": "lattice thermal conductivity", "of": {"temperature_K": 600}, "method": {"name": "the phonons' Boltzmann equation with three-phonon, four-phonon and isotope scattering, and wave-like tunnelling between branches, on forces from r²SCAN", "program": "The DFT code, phono3py 4.13 and FourPhonon 1.3, with our own scripts for the force constants", "known_error": "In our test of r²SCAN near 300 K on 44 crystals that are bonded in three dimensions, it lay typically 13% above single crystals' measured values and 50% above polycrystals', and one in ten was off by a factor of 2."}, "notes": ["The crystal is taken as perfectly ordered, and any mixing of its elements on one kind of site, as in a solid solution, would usually lower the conductivity, and greatly if their masses differ widely.", "The conductivity is a mean over directions, for the perfect lattice as it is at 0 K, whether or not that survives to this temperature.", "The force constants were fitted to the forces in 142 randomly displaced supercells, with Born charges found by perturbation theory with r²SCAN.", "The strongest bonds set the cubic forces' share, which says little of a loosely held atom.", "The carriers' medians are weighted by the heat that each mode carries, and that of the free path needn't be the product of the other two. These medians follow whichever modes still carry the heat, so more scattering can raise them.", "Branches are counted from the lowest at each wavevector.", "The phonons' mesh has 867 wavevectors, and a listed mode's share of the heat is that of all its equivalent wavevectors together. The modes nearest Γ also stand for the longer waves that the mesh misses, so their shares, and those of the lowest frequencies, depend on the mesh. The four-phonon rates are sampled at random, so the lifetime and share of a mode that is scattered mostly that way can be far off.", "Tunnelling between branches is in the conductivity, and is left out of the shares of the heat and of the medians.", "The grains' walls are taken to scatter every phonon. The values by axis within one grain have the bulk crystal's tunnelling.", "An element's sites are numbered in the order in which the structure lists them.", "Wavevectors q are in the reciprocal axes of the conventional cell.", "The remaining notes are on the crystal's structure and ground state.", "The gap in r²SCAN is typically 20 to 30% too narrow, by our tests."], "structure": {"cell": {"a": 4.014, "c": 49.143}, "sites": [["Zn", "3a", 0, 0, 0], ["Al", "3a", 0, 0, 0.1986], ["Al", "3a", 0, 0, 0.3984], ["Al", "3a", 0, 0, 0.5984], ["Al", "3a", 0, 0, 0.7985], ["As", "3a", 0, 0, 0.0488], ["As", "3a", 0, 0, 0.2489], ["As", "3a", 0, 0, 0.4488], ["As", "3a", 0, 0, 0.8488], ["Se", "3a", 0, 0, 0.6476]], "relaxed_in": "r²SCAN", "starting_structure": "a calculated one, made by putting other elements into a structure from the Materials Project or the Crystallography Open Database and relaxing it with the learned potential PET-OMat"}, "values": {"conductivity_W_per_m_K": 10, "conductivity_by_axis_W_per_m_K": {"a": 12, "b": 12, "c": 6.8}, "isotopically_pure_conductivity_W_per_m_K": 10, "conductivity_in_100_nm_grains_W_per_m_K": 6.1, "conductivity_by_axis_within_one_100_nm_grain_W_per_m_K": {"a": 7.7, "b": 7.7, "c": 2.8}, "frequency_below_which_heat_is_carried_in_100_nm_grains_cm-1": {"50%": 92, "90%": 145}, "percent_of_heat_by_the_lowest_three_branches_in_100_nm_grains": 28, "lattice_thermal_diffusivity_mm2_per_s": 5.9, "isochoric_heat_capacity_MJ_per_m3_K": 1.76, "heat_carriers": {"median_free_path_nm": 50, "median_speed_km_per_s": 2.7, "median_lifetime_ps": 18, "percent_of_heat_capacity_that_carries_half_the_heat": 1.8}, "frequency_below_which_heat_is_carried_cm-1": {"50%": 69, "90%": 130}, "percent_of_heat_by_frequency_cm-1": {"0 to 20": 8, "20 to 40": 20, "40 to 60": 17, "60 to 80": 12, "80 to 100": 15, "100 to 120": 14, "120 to 140": 7, "140 to 160": 3, "over 160": 4}, "percent_of_heat_by_branch": {"1": 16, "2": 16, "3": 9, "4": 6, "5": 10, "6": 5, "7 to 30": 36}, "modes_that_carry_the_most_heat": [{"branch": 2, "at": "q = (1/17, 0, 0)", "equivalent_wavevectors": 6, "frequency_cm-1": 19, "speed_km_per_s": 3.3, "lifetime_ps": 160, "percent_of_heat": 3.4}, {"branch": 3, "at": "q = (1/17, 0, 0)", "equivalent_wavevectors": 6, "frequency_cm-1": 33, "speed_km_per_s": 5.5, "lifetime_ps": 56, "percent_of_heat": 3.4}, {"branch": 5, "at": "q = (0, 0, 1)", "equivalent_wavevectors": 2, "frequency_cm-1": 41, "speed_km_per_s": 5.9, "lifetime_ps": 85, "percent_of_heat": 2.9}, {"branch": 1, "at": "q = (1/17, 0, 0)", "equivalent_wavevectors": 6, "frequency_cm-1": 17, "speed_km_per_s": 3.1, "lifetime_ps": 150, "percent_of_heat": 2.8}, {"branch": 5, "at": "q = (0, 1/17, 1)", "equivalent_wavevectors": 6, "frequency_cm-1": 50, "speed_km_per_s": 5.2, "lifetime_ps": 47, "percent_of_heat": 2.6}, {"branch": 1, "at": "q = (1/17, 0, 1)", "equivalent_wavevectors": 6, "frequency_cm-1": 29, "speed_km_per_s": 3.2, "lifetime_ps": 120, "percent_of_heat": 2.5}, {"branch": 2, "at": "q = (1/17, 1/17, 1)", "equivalent_wavevectors": 12, "frequency_cm-1": 38, "speed_km_per_s": 3.0, "lifetime_ps": 61, "percent_of_heat": 1.8}, {"branch": 1, "at": "q = (0, 1/17, 1)", "equivalent_wavevectors": 6, "frequency_cm-1": 23, "speed_km_per_s": 2.5, "lifetime_ps": 120, "percent_of_heat": 1.6}], "heat_capacity_weighted_anharmonic_linewidth_percent_of_frequency": 1.3, "cubic_forces_at_classical_thermal_displacements_percent_of_harmonic": 23, "four_phonon_percent_of_heat_carrying_phonons_scattering": 20, "tunnelling_percent_of_conductivity": 1}, "ground_state": {"method": "r²SCAN", "program": "dft", "energy_above_hull_meV_per_atom": 4, "magnetic_order": "none"}, "notes_on_the_results": {"notes": ["The conductivity would be 29% higher without four-phonon scattering, and 1% lower in the relaxation-time approximation.", "Our own correction for the longest sound waves, which phono3py's mesh samples poorly, gives 10% of the conductivity.", "By the fitted force constants, the lowest optical mode at Γ is 48 cm⁻¹, moving the atoms mostly perpendicular to c, with 31% of its kinetic energy on Zn, 29% on As (16% on As3 and 13% on As4), 29% on Se and 11% on Al; and the lowest mode of the waves that double the cell, at q = (0, 0, 3/2), is 28 cm⁻¹, moving the atoms mostly perpendicular to c, with 33% of its kinetic energy on As (19% on As2), 29% on Se, 26% on Zn and 12% on Al. Under 40 cm⁻¹ the fit can be off by tens of cm⁻¹, and can hide a weak instability.", "A separate calculation of its harmonic spectrum, by frozen waves, found no imaginary mode at its own wavevectors."]}, "run_times": {"this_property": ["Drawing of randomly displaced supercells: 2 s on 4 vCPUs (Intel Xeon).", "r²SCAN single point, 114 runs: from 14 s (30 atoms, 8 k-points) to 86 s (50 atoms, 4 k-points) on 4 vCPUs, summing to 54 min.", "r²SCAN single point, 32 runs: from 11 s (40 atoms, 8 k-points) to 32 s (50 atoms, 24 k-points) on 16 vCPUs (AMD EPYC), summing to 8.4 min.", "r²SCAN DFPT permittivity and Born charges with their ground state (10 atoms, 100 k-points, further k-points of its own for the field's response): 44 s on 16 vCPUs (AMD EPYC).", "phono3py and FourPhonon, phonon Boltzmann transport with three-phonon scattering and randomly sampled four-phonon processes, after a fit of force constants to given forces (10 atoms, 867 three-phonon q-points): 2.3 min on 16 vCPUs (AMD EPYC).", "Together these used 6.6 vCPU-hours."]}}